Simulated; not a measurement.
{"formula": "NbOI3", "space_group": "C2", "property": "lattice thermal conductivity", "of": {"temperature_K": 300}, "method": {"name": "the phonons' Boltzmann equation with three-phonon, four-phonon and isotope scattering, and wave-like tunnelling between branches, on forces from r²SCAN+rVV10", "program": "The DFT code, phono3py 4.13 and FourPhonon 1.3, with our own scripts for the force constants", "known_error": "In our test of r²SCAN+rVV10 near 300 K on 14 crystals of layers or chains, and none of molecules, it was typically a factor of 1.4 from the measured value, and mostly too high."}, "notes": ["The crystal is taken as perfectly ordered, and any mixing of its elements on one kind of site, as in a solid solution, would usually lower the conductivity, and greatly if their masses differ widely.", "The conductivity is a mean over directions, for the perfect lattice as it is at 0 K, whether or not that survives to this temperature.", "The force constants were fitted to the forces in 142 randomly displaced supercells, with Born charges found by perturbation theory with r²SCAN.", "Across weak bonds the value is the least sure: in three layered crystals, other random supercells moved it by 11 to 24%, and the ratio of the best direction to the worst by up to 37%.", "The strongest bonds set the cubic forces' share, which says little of a loosely held atom.", "The carriers' medians are weighted by the heat that each mode carries, and that of the free path needn't be the product of the other two. These medians follow whichever modes still carry the heat, so more scattering can raise them.", "The carriers' speed along a direction is only its part that way, and the figures that name no direction are of the mean.", "Branches are counted from the lowest at each wavevector.", "The phonons' mesh has 950 wavevectors, and a listed mode's share of the heat is that of all its equivalent wavevectors together. The modes nearest Γ also stand for the longer waves that the mesh misses, so their shares, and those of the lowest frequencies, depend on the mesh. The four-phonon rates are sampled at random, so the lifetime and share of a mode that is scattered mostly that way can be far off.", "Tunnelling between branches is in the conductivity, and is left out of the shares of the heat and of the medians.", "An element's sites are numbered in the order in which the structure lists them.", "Wavevectors q are in the reciprocal axes of the conventional cell.", "The values leave out spin–orbit coupling."], "caution": "The crystal's structure or ground state is in some doubt; see the notes after the results.", "structure": {"cell": {"a": 14.592, "b": 3.929, "c": 12.611, "beta": 120.01}, "sites": [["Nb", "4c", 0.1238, 0, 0.1963], ["O", "4c", 0.1176, 0.5421, 0.1869], ["I", "4c", 0.1048, 0.0567, 0.9548], ["I", "4c", 0.1082, 0.0491, 0.3974], ["I", "4c", 0.1671, 0.5501, 0.7093]], "relaxed_in": "r²SCAN+rVV10", "starting_structure": "a calculated one from the Materials Project"}, "values": {"conductivity_W_per_m_K": 2.8, "conductivity_by_axis_W_per_m_K": {"a": 0.44, "b": 7.5, "c": 0.46}, "principal_conductivities_W_per_m_K": [0.44, 0.49, 7.5], "isotopically_pure_conductivity_W_per_m_K": 2.8, "conductivity_in_100_nm_grains_W_per_m_K": 2.4, "conductivity_by_axis_within_one_100_nm_grain_W_per_m_K": {"a": 0.36, "b": 6.5, "c": 0.37}, "frequency_below_which_heat_is_carried_in_100_nm_grains_cm-1": {"50%": 85, "90%": 710}, "percent_of_heat_by_the_lowest_three_branches_in_100_nm_grains": 21, "lattice_thermal_diffusivity_mm2_per_s": 2.3, "isochoric_heat_capacity_MJ_per_m3_K": 1.21, "heat_carriers": {"median_free_path_nm": 9.7, "median_speed_km_per_s": 2.4, "median_lifetime_ps": 5.3, "percent_of_heat_capacity_that_carries_half_the_heat": 8.3}, "heat_carriers_along_the_best_direction": {"median_speed_km_per_s": 3.0, "median_lifetime_ps": 4.3, "percent_of_heat_capacity_that_carries_half_the_heat": 3.8}, "heat_carriers_along_the_worst_direction": {"median_speed_km_per_s": 0.95, "median_lifetime_ps": 10, "percent_of_heat_capacity_that_carries_half_the_heat": 0.56}, "frequency_below_which_heat_is_carried_cm-1": {"50%": 73, "90%": 693}, "percent_of_heat_by_frequency_cm-1": {"0 to 100": 54, "100 to 200": 16, "200 to 300": 9, "300 to 400": 1, "400 to 500": 0, "500 to 600": 0, "600 to 700": 10, "700 to 800": 8, "over 800": 2}, "percent_of_heat_by_branch": {"1": 7, "2": 9, "3": 9, "4": 8, "5": 3, "6": 2, "7 to 30": 61}, "modes_that_carry_the_most_heat": [{"branch": 3, "at": "q = (1/5, 1/19, −1/5)", "equivalent_wavevectors": 4, "frequency_cm-1": 21, "speed_km_per_s": 4.4, "lifetime_ps": 18, "percent_of_heat": 1.5}, {"branch": 3, "at": "q = (1/5, 1/19, 0)", "equivalent_wavevectors": 4, "frequency_cm-1": 21, "speed_km_per_s": 4.4, "lifetime_ps": 17, "percent_of_heat": 1.4}, {"branch": 3, "at": "q = (0, 1/19, 0)", "equivalent_wavevectors": 2, "frequency_cm-1": 22, "speed_km_per_s": 4.6, "lifetime_ps": 26, "percent_of_heat": 1.1}, {"branch": 3, "at": "q = (0, 1/19, 1/5)", "equivalent_wavevectors": 4, "frequency_cm-1": 22, "speed_km_per_s": 3.8, "lifetime_ps": 16, "percent_of_heat": 1.0}, {"branch": 2, "at": "q = (0, 1/19, 0)", "equivalent_wavevectors": 2, "frequency_cm-1": 8, "speed_km_per_s": 1.6, "lifetime_ps": 120, "percent_of_heat": 0.7}, {"branch": 4, "at": "q = (1/5, 2/19, −1/5)", "equivalent_wavevectors": 4, "frequency_cm-1": 40, "speed_km_per_s": 3.4, "lifetime_ps": 15, "percent_of_heat": 0.6}, {"branch": 4, "at": "q = (1/5, 2/19, 0)", "equivalent_wavevectors": 4, "frequency_cm-1": 40, "speed_km_per_s": 3.4, "lifetime_ps": 15, "percent_of_heat": 0.6}, {"branch": 4, "at": "q = (0, 2/19, 1/5)", "equivalent_wavevectors": 4, "frequency_cm-1": 40, "speed_km_per_s": 3.4, "lifetime_ps": 14, "percent_of_heat": 0.5}], "heat_capacity_weighted_anharmonic_linewidth_percent_of_frequency": 1.7, "cubic_forces_at_classical_thermal_displacements_percent_of_harmonic": 18, "four_phonon_percent_of_heat_carrying_phonons_scattering": 16, "tunnelling_percent_of_conductivity": 3}, "ground_state": {"method": "r²SCAN+rVV10", "program": "dft", "energy_above_hull_meV_per_atom": 1, "magnetic_order": "none"}, "notes_on_the_results": {"notes": ["The direction of the lowest principal value lies 16° from a.", "The conductivity would be 41% higher without four-phonon scattering, and 23% lower in the relaxation-time approximation. The rise without four-phonon scattering is more than those collisions' share suggests, partly since it rests on modes with little other scattering, which are sampled coarsely.", "Our own correction for the longest sound waves, which phono3py's mesh samples poorly, gives 4% of the conductivity.", "The grains' walls are taken to scatter every phonon. The conductivity in grains includes 0.07 W/(m K) of tunnelling, which was calculated again with the walls' scattering added to the modes' widths. The values by axis within one grain include tunnelling.", "By the fitted force constants, the lowest optical mode at Γ is 34 cm⁻¹, moving the atoms mostly along a, with 73% of its kinetic energy on I (39% on I2 and 25% on I3) and 24% on Nb; and the lowest mode of the waves that double the cell, at q = (0, 0, 1/2), is 11 cm⁻¹, moving the atoms mostly along a, with 74% of its kinetic energy on I (31% on I1 and 27% on I3) and 22% on Nb. Under 40 cm⁻¹ the fit can be off by tens of cm⁻¹, and can hide a weak instability. A mode can be low because its atoms are heavy, so these shares needn't show which atom is held most loosely.", "A separate calculation of its harmonic spectrum, by frozen waves, found no imaginary mode at its own wavevectors.", "The remaining notes are on the crystal's structure and ground state.", "At its size, the gap in r²SCAN+rVV10 is typically 20 to 40% too narrow, by our tests, and can be under half the real one."]}, "run_times": {"this_property": ["Drawing of randomly displaced supercells: 1 s on 4 vCPUs (AMD EPYC).", "r²SCAN+rVV10 single point, 146 runs: from 7 s (30 atoms, 2×2×2 k-mesh) to 25 s (50 atoms, 10 k-points) on 16 vCPUs (AMD EPYC), summing to 36 min.", "r²SCAN DFPT permittivity and Born charges with their ground state (10 atoms, 108 k-points, further k-points of its own for the field's response): 50 s on 16 vCPUs (AMD EPYC).", "phono3py and FourPhonon, phonon Boltzmann transport with three-phonon scattering and randomly sampled four-phonon processes, after a fit of force constants to given forces (10 atoms, 950 three-phonon q-points): 7.7 min on 16 vCPUs (AMD EPYC).", "Together these used 12 vCPU-hours."]}}